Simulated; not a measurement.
{"material": "amorphous Sc₂O₃ on monolayer MoS₂", "family": "amorphous insulators on monolayer channels", "design": {"channel": "MoS2", "host": "Sc", "guest": null, "share": 0.2, "nitrogen": 0}, "what": "one periodic stack of amorphous Sc₂O₃ and monolayer MoS₂, with two interfaces", "formula": "Mo12Sc46H8O73S24", "method": "A stack is periodic, with one perfect trigonal prismatic sheet of 12 formula units between the two faces of a film of the insulator. The film was melted and quenched alone by the learned potential PET-MAD, with every mass set to 25 u, and four hydrogens on each face, which extra anions balance (two H₂O in an oxide). Restraints kept it within 21 Å, the anions apart, and each hydrogen on an anion near its face. That potential, with D3's dispersion, laid the sheet on the film and set the stack's height. Then r²SCAN+rVV10 relaxed its atoms for up to about eight steps at Γ, and r²SCAN at one other k-point lined up the sheet and the film's middle by the potentials at their atoms. The insulator's edges are medians over 6 cells of the glass alone, which PET-MAD quenched and r²SCAN relaxed. They are from PBE0 with 1/ε∞ of exact exchange, in one snapshot of PET-MAD's zero-point and 300 K vibrations. The sheet is cut from the 2H crystal, as r²SCAN+rVV10 relaxes that. Its edges are the free sheet's in HSE06, each moved as spin–orbit coupling moves r²SCAN's. The code is our DFT code, but for the crystal, the spin–orbit shifts and the glass's ε∞, which are VASP's.", "check_against_measurements": {"summary": "This method failed its check, against 20 barriers for holes by photoemission on MoS₂ and WS₂ of one or more layers. A change of insulator was 1.31 eV off (root mean square), where 0.5 was allowed and predicting no change gives 1.28. The values were 1.0 eV off, and the worst, one each of TiO₂ and ZnO, 2.5 eV. Three changes of channel on silica were 0.95 eV off, against 0.57. Six conduction edges by internal photoemission were from 0.4 eV too low to 1.4 eV too high. These figures are from before hydrogen was tethered to the anions in the melt. The channel's gap, which the barrier for electrons subtracts, is unchecked, as are the density, the permittivity and the bonds.", "properties": {}}, "caveats": ["The barriers rest on the dipoles of the film's faces, which the potential and the assumed amount of hydrogen set, and the standard errors leave that out. The potential feels no long-range field, and nothing keeps a film unpolarised. So a stack's barriers are for the film's middle, between faces whose own can differ by 2 eV. An insulator that is grown on a sheet may meet it quite differently, and its screening of the sheet's gap isn't included.", "A stack has a gap if r²SCAN gives it over 0.3 eV at its one k-point. The others are averaged in, and the mean is unsound if they are the majority.", "By our own rule, a cell is partly crystallised if its cations' strongest Bragg peak is over half a perfect crystal's. Glassy ones have 0.15 to 0.4 of it, and some lie between.", "The hybrid's gaps of these glasses can miss those of real films by about 2 eV either way. Silica's is 9.9 eV against a measured 8.9 (Afanas'ev and Stesmans, 2000).", "The quick quench leaves defects in some films, such as molecules of water, or silicon with under four anions."], "this_stack": {"electron_barrier_ev": 2.734, "hole_barrier_ev": 0.955, "r2scan_gap_at_one_k_point_ev": 1.775}, "mean_of_all_stacks": {"electron_barrier_ev": 2.742, "hole_barrier_ev": 0.947, "percent_with_a_gap": 100.0}, "partly_crystallised": false, "strongest_bragg_peak_of_the_cations": 0.298, "closest_pair_across_without_hydrogen": {"atoms": "S–O", "angstrom": 2.96}, "hydrogens_on_no_anion": 0, "oxygens_with_two_or_more_hydrogens": 1, "quench_ps": 14.7, "structure_from_learned_potential": {"lattice_angstrom": [[11.0, 0.0, 0.0], [-5.5, 9.526, 0.0], [0.0, 0.0, 23.392]], "sites_fractional": [["Mo", 0.1687, 0.6627, 0.0637], ["S", 0.8343, 0.3283, 0.9976], ["S", 0.8353, 0.329, 0.1297], ["Mo", 0.3326, 0.9934, 0.0651], ["S", 0.0021, 0.6634, 0.9974], ["S", 0.002, 0.6626, 0.1302], ["Mo", 0.1686, 0.1619, 0.0631], ["S", 0.8349, 0.8282, 0.9969], ["S", 0.8341, 0.8291, 0.1302], ["Mo", 0.3347, 0.4957, 0.0629], ["S", 0.0013, 0.1617, 0.9964], ["S", 0.0007, 0.1633, 0.1274], ["Mo", 0.5003, 0.8284, 0.0636], ["S", 0.1692, 0.4971, 0.9963], ["S", 0.1688, 0.4954, 0.1295], ["Mo", 0.5001, 0.3272, 0.0641], ["S", 0.1677, 0.994, 0.9976], ["S", 0.1663, 0.9955, 0.131], ["Mo", 0.6677, 0.6622, 0.0633], ["S", 0.3353, 0.3284, 0.9969], ["S", 0.334, 0.3296, 0.13], ["Mo", 0.8329, 0.9939, 0.0628], ["S", 0.5014, 0.6629, 0.9966], ["S", 0.4997, 0.662, 0.1293], ["Mo", 0.6661, 0.1607, 0.0644], ["S", 0.3344, 0.8298, 0.9977], ["S", 0.3345, 0.8278, 0.1309], ["Mo", 0.8363, 0.4962, 0.0635], ["S", 0.4966, 0.1582, 0.9991], ["S", 0.5002, 0.1615, 0.1313], ["Mo", 0.0008, 0.8287, 0.0641], ["S", 0.6678, 0.4941, 0.997], ["S", 0.6694, 0.4942, 0.1293], ["Mo", 0.0026, 0.3304, 0.0626], ["S", 0.6662, 0.995, 0.9971], ["S", 0.6676, 0.9947, 0.1301], ["O", 0.011, 0.1343, 0.252], ["O", 0.169, 0.9321, 0.7646], ["O", 0.4608, 0.6639, 0.6631], ["Sc", 0.6654, 0.0938, 0.5423], ["Sc", 0.7128, 0.5791, 0.8048], ["Sc", 0.5185, 0.3124, 0.5512], ["Sc", 0.9897, 0.5135, 0.3185], ["O", 0.7854, 0.1058, 0.345], ["Sc", 0.435, 0.0599, 0.4341], ["Sc", 0.8633, 0.1401, 0.761], ["O", 0.5574, 0.2398, 0.7245], ["O", 0.2555, 0.5214, 0.317], ["Sc", 0.1329, 0.8197, 0.691], ["Sc", 0.5794, 0.405, 0.4212], ["O", 0.6471, 0.605, 0.7253], ["Sc", 0.6901, 0.3134, 0.6603], ["O", 0.3571, 0.6538, 0.424], ["O", 0.246, 0.0224, 0.6474], ["O", 0.7946, 0.4457, 0.7908], ["O", 0.6331, 0.5305, 0.3432], ["Sc", 0.4028, 0.5988, 0.8203], ["O", 0.4847, 0.444, 0.5004], ["Sc", 0.9612, 0.4685, 0.7396], ["Sc", 0.2656, 0.6224, 0.6841], ["O", 0.0296, 0.1113, 0.7956], ["O", 0.6775, 0.7828, 0.5155], ["O", 0.5438, 0.9633, 0.4766], ["Sc", 0.8907, 0.9622, 0.6386], ["O", 0.7859, 0.3986, 0.3463], ["O", 0.2788, 0.8403, 0.4285], ["Sc", 0.3344, 0.838, 0.787], ["O", 0.8228, 0.0758, 0.5866], ["O", 0.5248, 0.9024, 0.5862], ["Sc", 0.2131, 0.1964, 0.6309], ["O", 0.9281, 0.0016, 0.4278], ["O", 0.8803, 0.5245, 0.6712], ["Sc", 0.9395, 0.0664, 0.333], ["O", 0.3895, 0.6204, 0.5309], ["O", 0.5787, 0.2509, 0.4808], ["Sc", 0.9612, 0.1128, 0.5117], ["Sc", 0.3092, 0.2237, 0.3469], ["Sc", 0.4544, 0.4607, 0.6864], ["O", 0.4258, 0.0602, 0.8146], ["O", 0.7258, 0.6135, 0.4494], ["Sc", 0.1566, 0.2812, 0.7519], ["Sc", 0.7064, 0.4674, 0.2738], ["Sc", 0.0392, 0.8108, 0.2984], ["O", 0.0996, 0.601, 0.5088], ["O", 0.3135, 0.256, 0.712], ["O", 0.8047, 0.9496, 0.7232], ["O", 0.1563, 0.67, 0.7441], ["O", 0.4829, 0.7467, 0.2922], ["Sc", 0.3476, 0.7766, 0.4991], ["O", 0.9915, 0.9663, 0.5599], ["Sc", 0.6469, 0.2367, 0.7994], ["Sc", 0.7711, 0.7216, 0.371], ["O", 0.1241, 0.2508, 0.3512], ["Sc", 0.0783, 0.9541, 0.4107], ["O", 0.6386, 0.2697, 0.2547], ["O", 0.4877, 0.2205, 0.3716], ["O", 0.3458, 0.3441, 0.2777], ["O", 0.0421, 0.8258, 0.4807], ["O", 0.6434, 0.2634, 0.8908], ["Sc", 0.5345, 0.6411, 0.4606], ["Sc", 0.3916, 0.9567, 0.6186], ["O", 0.6376, 0.7864, 0.3956], ["O", 0.8907, 0.3647, 0.5661], ["Sc", 0.6533, 0.1958, 0.3268], ["O", 0.8201, 0.1634, 0.4773], ["Sc", 0.3584, 0.7731, 0.3539], ["O", 0.6062, 0.4368, 0.6288], ["O", 0.2989, 0.6987, 0.8571], ["O", 0.5353, 0.5428, 0.8413], ["Sc", 0.0143, 0.5725, 0.5911], ["Sc", 0.6222, 0.7762, 0.7178], ["O", 0.0024, 0.39, 0.2569], ["Sc", 0.3509, 0.0962, 0.7297], ["Sc", 0.2888, 0.3975, 0.5351], ["O", 0.9705, 0.7459, 0.3792], ["O", 0.7196, 0.7765, 0.632], ["O", 0.3981, 0.4255, 0.3934], ["Sc", 0.2161, 0.4445, 0.3979], ["Sc", 0.9698, 0.3844, 0.4813], ["O", 0.1675, 0.0161, 0.3324], ["O", 0.2055, 0.7393, 0.6275], ["O", 0.879, 0.6478, 0.5742], ["O", 0.3365, 0.4073, 0.6191], ["O", 0.0377, 0.4863, 0.4041], ["O", 0.0247, 0.3471, 0.774], ["O", 0.1622, 0.7212, 0.3265], ["Sc", 0.7846, 0.6334, 0.6505], ["Sc", 0.0831, 0.6873, 0.4307], ["Sc", 0.4646, 0.5461, 0.3079], ["Sc", 0.973, 0.919, 0.7689], ["O", 0.9118, 0.6129, 0.2683], ["Sc", 0.1609, 0.3395, 0.2715], ["Sc", 0.1886, 0.9964, 0.5288], ["O", 0.0389, 0.1646, 0.6789], ["O", 0.0913, 0.4695, 0.6546], ["O", 0.3181, 0.489, 0.7483], ["Sc", 0.8479, 0.7542, 0.5146], ["O", 0.9547, 0.8273, 0.6844], ["O", 0.3219, 0.9331, 0.5371], ["O", 0.8545, 0.7666, 0.8173], ["O", 0.4782, 0.7746, 0.7736], ["O", 0.8831, 0.8676, 0.3106], ["O", 0.5695, 0.1697, 0.5991], ["O", 0.6076, 0.5819, 0.2435], ["O", 0.5156, 0.9883, 0.3675], ["O", 0.3097, 0.2017, 0.5552], ["Sc", 0.5524, 0.7424, 0.5843], ["O", 0.8236, 0.255, 0.6952], ["O", 0.256, 0.0871, 0.4489], ["Sc", 0.9606, 0.2726, 0.6266], ["O", 0.0963, 0.25, 0.5722], ["O", 0.7189, 0.1166, 0.8112], ["Sc", 0.688, 0.9859, 0.4142], ["O", 0.3786, 0.9251, 0.7075], ["O", 0.1216, 0.3362, 0.4733], ["H", 0.9204, 0.3299, 0.2345], ["H", 0.9706, 0.0736, 0.2197], ["H", 0.5772, 0.8233, 0.2871], ["H", 0.6054, 0.6212, 0.2071], ["H", 0.6724, 0.1987, 0.9047], ["H", 0.2279, 0.6676, 0.8862], ["H", 0.3786, 0.0675, 0.848], ["H", 0.6883, 0.3446, 0.9156]]}, "structure_after_r2scan": {"lattice_angstrom": [[11.0, 0.0, 0.0], [-5.5, 9.526, 0.0], [0.0, 0.0, 23.392]], "sites_fractional": [["Mo", 0.1258, 0.5949, 0.0673], ["S", 0.7911, 0.2613, 0.0004], ["S", 0.7937, 0.2612, 0.1337], ["Mo", 0.2918, 0.9278, 0.0681], ["S", 0.9591, 0.5945, 0.0003], ["S", 0.9594, 0.5949, 0.1341], ["Mo", 0.126, 0.0943, 0.0661], ["S", 0.792, 0.76, 0.9993], ["S", 0.7925, 0.7635, 0.1326], ["Mo", 0.2931, 0.4279, 0.066], ["S", 0.9593, 0.0946, 0.9986], ["S", 0.9561, 0.0923, 0.1301], ["Mo", 0.4577, 0.7613, 0.0667], ["S", 0.1267, 0.4295, 0.9996], ["S", 0.1269, 0.4266, 0.133], ["Mo", 0.4587, 0.2609, 0.0678], ["S", 0.1262, 0.9269, 0.0003], ["S", 0.1243, 0.9281, 0.1345], ["Mo", 0.6251, 0.5958, 0.067], ["S", 0.2938, 0.2609, 0.9997], ["S", 0.291, 0.261, 0.1336], ["Mo", 0.7904, 0.927, 0.0649], ["S", 0.4591, 0.5958, 0.9995], ["S", 0.4572, 0.5945, 0.1332], ["Mo", 0.625, 0.0945, 0.0674], ["S", 0.2911, 0.7622, 0.0007], ["S", 0.2922, 0.7606, 0.1346], ["Mo", 0.7929, 0.4284, 0.0675], ["S", 0.4572, 0.0935, 0.0012], ["S", 0.4596, 0.095, 0.1349], ["Mo", 0.9588, 0.761, 0.0669], ["S", 0.6255, 0.4294, 0.0017], ["S", 0.6262, 0.4292, 0.134], ["Mo", 0.9592, 0.2616, 0.0656], ["S", 0.623, 0.9282, 0.9993], ["S", 0.6256, 0.9272, 0.1333], ["O", 0.034, 0.1709, 0.2511], ["O", 0.1783, 0.9462, 0.7621], ["O", 0.4704, 0.6809, 0.6616], ["Sc", 0.6802, 0.1144, 0.5401], ["Sc", 0.7242, 0.5936, 0.8035], ["Sc", 0.5328, 0.3296, 0.5502], ["Sc", 0.0057, 0.5505, 0.3192], ["O", 0.8045, 0.1254, 0.3434], ["Sc", 0.4494, 0.0815, 0.4311], ["Sc", 0.873, 0.1558, 0.7619], ["O", 0.5665, 0.2533, 0.7252], ["O", 0.2772, 0.5575, 0.3175], ["Sc", 0.142, 0.8334, 0.6887], ["Sc", 0.6006, 0.4264, 0.4203], ["O", 0.6557, 0.62, 0.725], ["Sc", 0.6977, 0.3257, 0.6606], ["O", 0.3773, 0.6832, 0.4225], ["O", 0.2569, 0.0358, 0.6444], ["O", 0.8029, 0.458, 0.7908], ["O", 0.6499, 0.5551, 0.3427], ["Sc", 0.4157, 0.6112, 0.8184], ["O", 0.5034, 0.4634, 0.4999], ["Sc", 0.97, 0.4815, 0.7391], ["Sc", 0.2724, 0.6331, 0.6815], ["O", 0.0411, 0.1265, 0.7949], ["O", 0.6883, 0.7977, 0.5137], ["O", 0.5581, 0.9868, 0.473], ["Sc", 0.9006, 0.9762, 0.6381], ["O", 0.7975, 0.4206, 0.3461], ["O", 0.2881, 0.8594, 0.4253], ["Sc", 0.344, 0.8485, 0.7849], ["O", 0.8317, 0.0886, 0.5848], ["O", 0.5316, 0.9134, 0.5793], ["Sc", 0.2215, 0.2114, 0.6295], ["O", 0.9486, 0.021, 0.4261], ["O", 0.8866, 0.5366, 0.6712], ["Sc", 0.9633, 0.0898, 0.3318], ["O", 0.4013, 0.6353, 0.5278], ["O", 0.5943, 0.269, 0.4792], ["Sc", 0.9731, 0.1288, 0.5109], ["Sc", 0.3236, 0.2527, 0.3469], ["Sc", 0.4633, 0.4741, 0.6855], ["O", 0.4322, 0.0681, 0.8126], ["O", 0.7497, 0.6321, 0.4485], ["Sc", 0.1662, 0.2943, 0.7503], ["Sc", 0.718, 0.485, 0.2742], ["Sc", 0.0571, 0.84, 0.2947], ["O", 0.101, 0.6099, 0.5103], ["O", 0.3226, 0.2686, 0.71], ["O", 0.8157, 0.9652, 0.723], ["O", 0.1665, 0.6838, 0.7423], ["O", 0.5092, 0.7756, 0.2913], ["Sc", 0.3752, 0.8043, 0.4967], ["O", 0.0054, 0.9852, 0.5607], ["Sc", 0.6521, 0.2501, 0.8013], ["Sc", 0.7937, 0.7439, 0.3712], ["O", 0.1431, 0.2841, 0.3508], ["Sc", 0.0988, 0.9732, 0.4103], ["O", 0.6597, 0.2884, 0.2524], ["O", 0.5019, 0.2443, 0.3693], ["O", 0.3613, 0.3743, 0.278], ["O", 0.054, 0.8465, 0.4815], ["O", 0.6225, 0.2841, 0.8907], ["Sc", 0.5453, 0.6557, 0.4578], ["Sc", 0.4035, 0.9693, 0.6168], ["O", 0.6571, 0.8048, 0.3949], ["O", 0.8946, 0.373, 0.565], ["Sc", 0.6708, 0.2149, 0.3254], ["O", 0.834, 0.1793, 0.4752], ["Sc", 0.3682, 0.7937, 0.3489], ["O", 0.6134, 0.4498, 0.6288], ["O", 0.3055, 0.7044, 0.8544], ["O", 0.5466, 0.5524, 0.8414], ["Sc", 0.0194, 0.5821, 0.5914], ["Sc", 0.6323, 0.7915, 0.716], ["O", 0.0154, 0.4219, 0.2593], ["Sc", 0.3601, 0.1085, 0.7275], ["Sc", 0.3018, 0.4129, 0.5341], ["O", 0.9961, 0.7668, 0.3761], ["O", 0.7289, 0.7908, 0.6312], ["O", 0.4175, 0.4561, 0.3941], ["Sc", 0.2336, 0.4743, 0.3982], ["Sc", 0.9811, 0.4013, 0.4795], ["O", 0.1742, 0.0471, 0.3311], ["O", 0.2142, 0.7506, 0.6265], ["O", 0.8878, 0.6622, 0.5744], ["O", 0.3423, 0.4246, 0.619], ["O", 0.0564, 0.5158, 0.4032], ["O", 0.0359, 0.3617, 0.7728], ["O", 0.1853, 0.7561, 0.3128], ["Sc", 0.7928, 0.6467, 0.6505], ["Sc", 0.0933, 0.7077, 0.4374], ["Sc", 0.4857, 0.5751, 0.3079], ["Sc", 0.983, 0.9335, 0.7675], ["O", 0.9183, 0.6397, 0.2679], ["Sc", 0.1774, 0.3744, 0.2728], ["Sc", 0.2025, 0.0158, 0.5295], ["O", 0.0477, 0.1785, 0.6776], ["O", 0.0951, 0.4806, 0.6541], ["O", 0.3291, 0.5026, 0.7469], ["Sc", 0.8589, 0.7717, 0.5153], ["O", 0.9639, 0.8415, 0.6833], ["O", 0.3306, 0.9464, 0.5357], ["O", 0.8674, 0.7802, 0.8163], ["O", 0.4916, 0.7887, 0.7734], ["O", 0.8955, 0.8881, 0.3085], ["O", 0.5795, 0.1826, 0.5984], ["O", 0.6123, 0.5881, 0.2375], ["O", 0.5308, 0.0101, 0.3646], ["O", 0.3233, 0.2229, 0.5544], ["Sc", 0.5617, 0.7544, 0.5825], ["O", 0.8325, 0.2679, 0.6953], ["O", 0.2733, 0.1082, 0.4489], ["Sc", 0.9673, 0.2844, 0.6256], ["O", 0.1062, 0.2671, 0.5706], ["O", 0.733, 0.1385, 0.8137], ["Sc", 0.7022, 0.0036, 0.4114], ["O", 0.3887, 0.9371, 0.7056], ["O", 0.1371, 0.3597, 0.472], ["H", 0.9267, 0.3548, 0.2425], ["H", 0.9784, 0.123, 0.2181], ["H", 0.603, 0.8557, 0.2912], ["H", 0.6693, 0.6811, 0.2221], ["H", 0.6796, 0.2577, 0.9134], ["H", 0.2237, 0.6645, 0.8784], ["H", 0.3828, 0.0743, 0.8455], ["H", 0.6289, 0.3657, 0.9096]]}, "definitions": "The barrier for holes is the channel's valence edge less the insulator's, and that for electrons is the insulator's conduction edge less the channel's. By our own rule, the glass's valence edge passes over one filled level for every 20 anions, which in oxides usually puts it 0.2 to 0.7 eV under the highest, and with nitrogen can put it further. Its conduction edge passes over up to as many empty levels that are spread over fewer than ten atoms.", "run_times": ["r²SCAN and HSE06 on the channel in our DFT code, 2 runs (3 to 12 atoms): 8 to 30 s each on 16 vCPUs (AMD EPYC, Intel Xeon).", "melt, quench and vibrations of the glass with PET-MAD, 6 runs (105 atoms): 959 to 2,937 s each on 4 vCPUs (AMD EPYC, Intel Xeon).", "r²SCAN relaxation of the glass in our DFT code, 6 runs (105 atoms): 75 to 466 s each on 16 vCPUs (AMD EPYC, Intel Xeon).", "levels of the glass in our DFT code, once with HSE06 and twice with dielectric-dependent PBE0, 6 runs (105 atoms): 253 to 497 s each on 16 vCPUs (AMD EPYC).", "melt and quench of the film with PET-MAD, 16 runs (127 atoms): 1,315 to 2,535 s each on 4 vCPUs (AMD EPYC, Intel Xeon).", "relaxation of the sheet on the film with PET-MAD and D3, 16 runs (163 atoms): 254 to 570 s each on 4 vCPUs (AMD EPYC, Intel Xeon).", "r²SCAN+rVV10 relaxation of the stack in our DFT code, 16 runs (163 atoms): 51 to 267 s each on 16 vCPUs (AMD EPYC, Intel Xeon)."]}